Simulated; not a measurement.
{"formula": "TaPtGa", "space_group": "F-43m", "property": "orbital make-up of the electronic states", "method": {"name": "r²SCAN, with Löwdin's projections of the states", "program": "our DFT code", "known_error": "In our tests on 61 crystals, our DFT code and VASP agreed within 0.05 eV on a centre and 1 point on a share nine times in ten, but another choice of orbitals often changes a share by 10 to 60% of itself, and typically moves a centre by 0.1 eV, or by 0.3 for an early metal's d and 0.7 for a metal's p."}, "notes": ["Our DFT code projects the states on free atoms' orbitals, made orthogonal by Löwdin's method, and our own script averages over energy, so counts and shares are approximate.", "A shell's centre is the mean energy of the middle 80% of its filled states, over all its element's atoms, and its marks are the means around their 10% and 90% points. Its count includes its share of the bonds, so a formally empty shell has one too.", "Energies are from the valence-band top, and states are counted down to −12 eV, or −17 for Ta 5d, Ga 4s and Ga 4p. A shell may have gaps between its marks, so its centre is a mean and needn't be a level. Weight in a distant band can pull a mark far out, and the centre too.", "The shares of the highest filled and the lowest empty state are means over any states that are degenerate with them. Those within 0.3 eV can differ, since a flatter band nearby can outweigh that state.", "The rest of the states lies in shells that aren't named, such as most elements' outer s, or in no orbital, as between the atoms. Most metals' empty p shells aren't projected on, so their neighbours' counts and shares take in part of that weight.", "These states are calculated without spin–orbit coupling, which would split Pt 5d and Ta 5d.", "The remaining notes are on the crystal's structure and ground state.", "In an intermetallic compound, boride, carbide or silicide of a transition metal, the gap in r²SCAN can be too wide as well as too narrow.", "With spin–orbit coupling a gap in r²SCAN is usually too narrow, so it needn't be nearer the real one than the gap without."], "values": {"filled_shells": {"Ta 5d": {"electrons_per_atom": 3.8, "centre_eV": -2.25, "lower_mark_eV": -5.7, "upper_mark_eV": -0.4}, "Pt 5d": {"electrons_per_atom": 8.7, "centre_eV": -4.28, "lower_mark_eV": -5.5, "upper_mark_eV": -2.9}, "Ga 4s": {"electrons_per_atom": 1.2, "centre_eV": -6.45, "lower_mark_eV": -8.6, "upper_mark_eV": -2.3}, "Ga 4p": {"electrons_per_atom": 2.5, "centre_eV": -2.54, "lower_mark_eV": -5.9, "upper_mark_eV": -0.3}}, "shares_within_0.3_eV_of_the_valence_band_top_percent": {"Ga 4p": 48, "Ta 5d": 39, "Pt 5d": 8, "the rest": 5}, "shares_within_0.3_eV_of_the_conduction_band_bottom_percent": {"Ta 5d": 87, "Ga 4p": 7, "Pt 5d": 4, "the rest": 3}, "shares_of_the_highest_filled_state_percent": {"Ga 4p": 77, "Pt 5d": 16, "Ta 5d": 1, "the rest": 6}, "shares_of_the_lowest_empty_state_percent": {"Ta 5d": 98, "the rest": 2}}, "structure": {"cell": {"a": 6.018}, "sites": [["Ta", "4a", 0, 0, 0], ["Pt", "4c", 0.25, 0.25, 0.25], ["Ga", "4b", 0.5, 0.5, 0.5]], "relaxed_in": "r²SCAN", "starting_structure": "a calculated one from the Open Quantum Materials Database"}, "ground_state": {"method": "r²SCAN", "program": "our DFT code", "energy_above_hull_meV_per_atom": 0, "magnetic_order": "none"}, "run_times": {"this_property": ["Our DFT code, r²SCAN single point with density of states (3 atoms, 7×7×7 k-mesh, 16×16×16 k-mesh for the density of states): 10 s on 4 vCPUs (AMD EPYC)."]}}